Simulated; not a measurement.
{"formula": "C10H6N2O4", "space_group": "C2/c", "property": "Bader charges", "method": {"name": "r²SCAN+rVV10, with Bader's analysis of the density", "program": "our DFT code", "known_error": "In our tests on over 100 crystals, our DFT code's and VASP's mean charges of an element differed by 0.01 e in the median, and by about 0.3 e at most, in perchlorates, where our DFT code's match a calculation with all the electrons."}, "notes": ["Sites are numbered by element in the order of the structure's list, and are given only where an element's atoms differ by 0.05 e or more.", "A Bader charge is not an oxidation state: in a salt it's usually smaller, and in an alloy it also counts how the atoms share the space.", "Our own script averages the atoms' charges, and gives any maximum of the density on a bond between two like atoms of a non-metal or metalloid to those atoms.", "The remaining notes are on the crystal's structure and ground state.", "In a crystal of molecules, the gap in r²SCAN+rVV10 was typically 35 to 45% narrower than by G₀W₀ in our tests."], "values": {"mean_charges_e": {"C": 0.36, "H": 0.12, "O": -0.85, "N": -0.47}, "charges_of_unlike_sites_e": {"C1": 0.38, "C2": 0.25, "C3": -0.02, "C4": 0.02, "C5": 0.02, "C6": 1.48, "O1": -0.5, "O2": -1.19, "N1": -1.31, "N2": 0.37}, "mean_basin_volumes_Å3": {"C": 9.6, "H": 5.9, "O": 16.5, "N": 9.2}}, "structure": {"cell": {"a": 10.319, "b": 11.502, "c": 7.736, "beta": 108.82}, "sites": [["C", "4e", 0, 0.0908, 0.25], ["C", "4e", 0, 0.8527, 0.25], ["C", "8f", 0.0668, 0.4057, 0.2616], ["C", "8f", 0.1071, 0.0309, 0.3758], ["C", "8f", 0.1068, 0.0893, 0.8773], ["C", "8f", 0.1159, 0.2835, 0.2738], ["H", "8f", 0.1332, 0.4797, 0.271], ["H", "8f", 0.1879, 0.1379, 0.9743], ["H", "8f", 0.1876, 0.0793, 0.4734], ["O", "8f", 0.068, 0.3239, 0.8896], ["O", "8f", 0.2309, 0.2484, 0.2994], ["N", "4e", 0, 0.2129, 0.25], ["N", "4e", 0, 0.7267, 0.25]], "relaxed_in": "r²SCAN+rVV10", "starting_structure": "a measured one from the Crystallography Open Database"}, "ground_state": {"method": "r²SCAN+rVV10", "program": "our DFT code", "energy_above_hull_meV_per_atom": 398, "magnetic_order": "none"}, "notes_on_the_results": {"notes": ["The remaining notes are on the crystal's structure and ground state.", "Its volume ends 7% smaller than in the measured structure from which it began. The calculation leaves out thermal and zero-point expansion."]}, "run_times": {"this_property": ["Our DFT code, r²SCAN+rVV10 single point with Bader charges (44 atoms, 96 k-points): 23 s on 16 vCPUs (Intel Xeon)."]}}